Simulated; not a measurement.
{"material": "amorphous Hf₈₂Al₁₈ oxide", "family": "amorphous high-κ oxides", "design": {"base": "Hf", "second": "Al", "second_percent": 18, "third": null, "third_percent": 0, "fourth": null, "fourth_percent": 0, "nitrogen": 0}, "nominal_atomic_percent": {"Al": 6.19, "Hf": 28.18, "O": 65.64}, "method": "One cell of this glass, which learned potentials quenched from the melt and DFT then relaxed. One cell's values scatter about the glass's. Springs kept the hot anions from pairing. So fast a quench leaves more disorder than a real glass has, and the composition may really crystallise or unmix. VASP then calculated the cells in r²SCAN+rVV10 at one k-point, without spin. A cell counts as relaxed if no force is over 0.15 eV/Å. A learned potential proposes how the ions follow a strain or a field, and directions in which it slides are pinned. That can leave one cell's modulus a fifth too high. The moduli are Voigt's averages, an upper bound. Neighbours are counted within 1.32 times the cation's usual distance to its three nearest anions, and their means are over the cations. The mean bond length averages each kind of bond's median. The formation energy is from the elements' crystals and molecules, whose runs had their own cutoff and k-meshes, with no correction. The electrons' responses are plain r²SCAN's. The spectrum is of independent electrons on a finer mesh, with the empty bands raised by HSE06's shift. Tauc's line is fitted where α is 30,000 to 200,000 per cm, and no gap is given where it ends well below the cells' lowest transitions. The index is at 633 nm, from ε∞ in a finite field, with that spectrum's dispersion.", "check_against_measurements": {"summary": "Against measurements on dense films and bulk glasses of oxides and oxynitrides, this method's mean error, and its root-mean-square error in a change, were: density 1% low and 5% (45 cases); Young's modulus 18% low and 21% (29 cases); index 1% high and 3% (34 cases); dielectric constant κ 3% low and 37% (76 cases); Tauc gap 13% low and 23% (31 cases, and 1 with no value). Over amorphous materials of all sorts, they were 1% high and 2% for 50 bond lengths, and 1% high and 13% for 53 coordination numbers. No formation energy or thermal conductivity was compared.", "properties": {"density": {"bar": "met", "least_change_taken_as_resolved": "12%"}, "Young's modulus": {"bar": "missed, with an error in a change of 21% (23% among films), against a bar of 11% and 64% for predicting no change", "least_change_taken_as_resolved": "26%"}, "refractive index": {"bar": "missed, with an error in a change of 4.1% among films, against a bar of 3.5% and 19% for predicting no change", "least_change_taken_as_resolved": "7%"}, "dielectric constant κ": {"bar": "missed, with an error in a change of 37% (45% among films), against a bar of 15% and 90% for predicting no change", "least_change_taken_as_resolved": "57%"}, "Tauc gap": {"bar": "missed, with an error in a change of 23%, against a bar of 9% and 39% for predicting no change", "least_change_taken_as_resolved": "26%"}, "mean bond length": {"bar": "missed, with an error in a change of 2.7% among films, against a bar of 2% and 22% for predicting no change", "least_change_taken_as_resolved": "4%"}, "mean coordination number": {"bar": "missed, with an error in a change of 13% (15% among films), against a bar of 10% and 69% for predicting no change", "least_change_taken_as_resolved": "17%"}}}, "atoms_in_the_cell": {"Al": 6, "Hf": 28, "O": 65}, "density_g_per_cm3": 8.671, "youngs_modulus_gpa": 142.991, "mean_coordination": 6.118, "mean_bond_length_angstrom": 2.071, "formation_energy_ev_per_atom": -3.657, "static_dielectric_constant": 16.796, "refractive_index": 2.039, "tauc_gap_ev": 5.536, "bulk_modulus_gpa": 142.348, "shear_modulus_gpa": 53.652, "electronic_dielectric_constant": 4.044, "hse06_gap_between_levels_at_gamma_ev": 5.062, "failures": [], "structure_from_the_learned_potential": {"cubic_cell_side_angstrom": 10.606, "positions_angstrom": {"Al": [[9.553, 8.061, 3.207], [0.928, 7.752, 1.509], [1.62, 1.989, 1.281], [2.456, 6.333, 0.003], [2.876, 3.795, 9.849], [1.034, 8.302, 5.899]], "Hf": [[5.4, 4.83, 1.303], [0.468, 1.304, 5.644], [0.783, 5.608, 7.673], [3.869, 9.706, 2.112], [7.459, 6.145, 9.442], [6.907, 8.657, 0.745], [0.864, 3.975, 3.459], [6.319, 1.218, 0.956], [3.962, 8.972, 9.548], [5.957, 3.419, 8.434], [3.161, 6.743, 3.83], [8.945, 3.814, 6.84], [9.716, 0.221, 1.947], [3.994, 2.072, 3.307], [6.415, 8.526, 7.344], [6.594, 9.51, 3.957], [3.393, 10.539, 6.579], [10.229, 4.017, 10.146], [10.014, 8.026, 9.17], [8.398, 0.824, 8.952], [6.54, 1.088, 6.128], [8.132, 2.587, 3.742], [8.472, 5.541, 2.158], [5.728, 4.773, 4.697], [8.604, 6.817, 5.705], [3.307, 3.098, 6.455], [0.932, 0.888, 8.991], [4.033, 6.452, 7.118]], "O": [[4.761, 1.563, 7.03], [9.426, 4.148, 3.312], [7.214, 10.35, 7.657], [0.191, 9.112, 2.365], [8.262, 9.264, 2.586], [8.536, 4.739, 0.307], [5.671, 8.561, 2.416], [9.671, 2.137, 9.733], [10.164, 8.047, 4.912], [8.218, 6.887, 3.688], [2.416, 3.087, 2.524], [3.238, 1.191, 4.953], [6.052, 8.307, 9.557], [4.799, 6.532, 5.244], [5.207, 10.183, 0.379], [2.589, 4.954, 7.075], [10.073, 5.456, 6.17], [3.359, 7.036, 9.187], [2.908, 8.926, 0.591], [1.521, 5.664, 4.003], [7.691, 0.489, 4.547], [2.902, 0.838, 2.007], [3.933, 3.307, 8.615], [5.172, 2.794, 1.573], [10.604, 3.737, 7.992], [10.407, 1.204, 3.524], [7.556, 2.267, 7.442], [3.973, 3.686, 4.589], [0.498, 7.67, 7.481], [5.358, 10.073, 5.579], [5.405, 0.485, 2.906], [10.129, 1.033, 7.412], [8.053, 1.621, 1.999], [6.925, 4.318, 2.889], [2.496, 7.329, 5.858], [4.333, 8.741, 7.437], [9.283, 2.479, 5.408], [6.36, 2.661, 4.777], [2.633, 10.254, 8.661], [0.376, 3.463, 1.318], [10.04, 10.029, 9.234], [6.763, 6.456, 1.05], [4.664, 5.621, 2.967], [0.534, 0.671, 0.681], [3.073, 8.696, 3.579], [3.578, 4.899, 0.414], [2.021, 1.594, 7.224], [7.623, 5.03, 5.59], [6.637, 1.924, 9.741], [1.323, 3.086, 5.234], [1.461, 10.009, 5.894], [9.807, 5.911, 9.077], [10.137, 6.741, 2.081], [8.291, 7.562, 7.751], [0.923, 7.528, 10.378], [5.939, 4.777, 9.913], [8.501, 7.755, 10.466], [1.989, 2.325, 10.149], [2.335, 6.739, 1.763], [5.118, 4.341, 6.706], [1.539, 5.002, 9.663], [5.935, 6.586, 7.795], [7.715, 4.558, 8.238], [7.169, 8.286, 5.489], [7.885, 10.461, 0.203]]}}, "structure_relaxed_by_dft": {"cubic_cell_side_angstrom": 10.589, "positions_angstrom": {"Al": [[9.534, 8.06, 3.193], [0.943, 7.757, 1.504], [1.617, 1.991, 1.281], [2.448, 6.323, 0.006], [2.874, 3.795, 9.837], [1.035, 8.293, 5.884]], "Hf": [[5.397, 4.82, 1.307], [0.457, 1.304, 5.629], [0.793, 5.609, 7.655], [3.849, 9.686, 2.105], [7.449, 6.126, 9.43], [6.892, 8.626, 0.748], [0.861, 3.97, 3.446], [6.301, 1.203, 0.947], [3.947, 8.956, 9.532], [5.948, 3.402, 8.414], [3.158, 6.73, 3.834], [8.928, 3.817, 6.823], [9.676, 0.227, 1.91], [4.0, 2.07, 3.301], [6.404, 8.507, 7.341], [6.576, 9.476, 3.953], [3.385, 10.518, 6.572], [10.212, 4.018, 10.113], [9.988, 8.016, 9.152], [8.385, 0.823, 8.926], [6.523, 1.077, 6.115], [8.122, 2.58, 3.735], [8.464, 5.542, 2.159], [5.725, 4.775, 4.684], [8.607, 6.817, 5.697], [3.302, 3.081, 6.433], [0.926, 0.902, 8.979], [4.037, 6.409, 7.121]], "O": [[4.76, 1.559, 7.037], [9.409, 4.143, 3.307], [7.2, 10.33, 7.644], [0.181, 9.115, 2.341], [8.236, 9.25, 2.572], [8.527, 4.742, 0.311], [5.643, 8.533, 2.412], [9.647, 2.138, 9.717], [10.153, 8.047, 4.894], [8.199, 6.89, 3.684], [2.416, 3.083, 2.527], [3.255, 1.204, 4.958], [6.035, 8.298, 9.539], [4.799, 6.534, 5.247], [5.173, 10.161, 0.371], [2.588, 4.925, 7.057], [10.062, 5.452, 6.16], [3.351, 7.01, 9.165], [2.884, 8.882, 0.594], [1.513, 5.655, 4.011], [7.673, 0.479, 4.537], [2.898, 0.841, 2.002], [3.93, 3.319, 8.603], [5.176, 2.784, 1.587], [0.009, 3.732, 7.973], [10.365, 1.219, 3.496], [7.546, 2.267, 7.415], [3.974, 3.69, 4.571], [0.485, 7.674, 7.461], [5.34, 10.046, 5.564], [5.396, 0.465, 2.896], [10.099, 1.018, 7.402], [8.025, 1.626, 1.989], [6.916, 4.317, 2.888], [2.485, 7.301, 5.869], [4.327, 8.731, 7.436], [9.267, 2.464, 5.402], [6.346, 2.656, 4.769], [2.623, 10.242, 8.649], [0.374, 3.459, 1.311], [10.015, 10.018, 9.235], [6.749, 6.452, 1.056], [4.666, 5.625, 2.967], [0.536, 0.678, 0.666], [3.058, 8.687, 3.588], [3.575, 4.896, 0.423], [2.007, 1.591, 7.204], [7.62, 5.026, 5.581], [6.624, 1.91, 9.718], [1.324, 3.072, 5.215], [1.464, 9.997, 5.875], [9.799, 5.903, 9.054], [10.129, 6.738, 2.078], [8.28, 7.546, 7.743], [0.918, 7.503, 10.355], [5.942, 4.746, 9.91], [8.485, 7.736, 10.45], [1.996, 2.322, 10.131], [2.335, 6.72, 1.775], [5.118, 4.336, 6.691], [1.537, 4.992, 9.647], [5.934, 6.561, 7.8], [7.717, 4.537, 8.237], [7.169, 8.278, 5.493], [7.873, 10.438, 0.213]]}}, "run_times": ["melt and quench on the learned potential PET-MAD-S 1.6, 3 runs (99 atoms): 6,828 to 7,754 s each on 4 vCPUs (AMD EPYC).", "r²SCAN+rVV10 relaxation in VASP, 6 runs (99 atoms): 297 to 427 s each on 16 vCPUs (AMD EPYC, Intel Xeon).", "r²SCAN response to a field in VASP, 4 runs (99 atoms): 801 to 1,621 s each on 16 vCPUs (AMD EPYC, Intel Xeon).", "r²SCAN+rVV10 force constants in VASP, 4 runs (99 atoms): 491 to 1,129 s each on 16 vCPUs (AMD EPYC, Intel Xeon).", "r²SCAN+rVV10 elastic constants in VASP, 6 runs (99 atoms): 698 to 1,763 s each on 16 vCPUs (AMD EPYC, Intel Xeon).", "HSE06 levels in VASP, 4 runs (99 atoms): 146 to 291 s each on 16 vCPUs (AMD EPYC, Intel Xeon).", "r²SCAN optical spectrum in VASP, 4 runs (99 atoms): 432 to 995 s each on 16 vCPUs (AMD EPYC, Intel Xeon).", "melt and quench on the learned potential PET-MAD-S 1.6 (with VASP's single points, to correct its pressure), 3 runs (99 atoms): 4,969 to 6,350 s each on 4 vCPUs (AMD EPYC)."]}